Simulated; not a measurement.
{"formula": "Na2PdCl4", "space_group": "P4/ncc", "property": "lattice thermal conductivity", "of": {"temperature_K": 600}, "method": {"name": "the phonons' Boltzmann equation with three-phonon, four-phonon and isotope scattering, and wave-like tunnelling between branches, on forces from r²SCAN", "program": "Our DFT code, phono3py 4.13 and FourPhonon 1.3, with our own scripts for the force constants", "known_error": "In our tests near 300 K, some in PBEsol, crystals that were too anharmonic for this method or had imaginary modes came out at 0.3 to 4 times the measured value."}, "notes": ["Wavevectors q are in the reciprocal axes of the conventional cell.", "The remaining notes are on the crystal's structure and ground state.", "In our tests on compounds of Rh, Ir, Pd, Pt or Au with oxygen or a halogen, the gap in r²SCAN was typically 30 to 50% narrower than HSE06's, which may itself be too wide."], "caution": "Some of these results are doubtful; see the notes after them.", "values": {"conductivity_W_per_m_K": null}, "structure": {"origin_choice": 2, "cell": {"a": 9.597, "c": 7.437}, "sites": [["Na", "8f", 0.0571, 0.9429, 0.25], ["Pd", "4c", 0.25, 0.25, 0.0663], ["Cl", "16g", 0.0144, 0.1947, 0.0707]], "relaxed_in": "r²SCAN", "starting_structure": "a measured one from the Crystallography Open Database"}, "ground_state": {"method": "r²SCAN", "program": "our DFT code", "energy_above_hull_meV_per_atom": 0, "magnetic_order": "none"}, "notes_on_the_results": {"notes": ["The conductivity isn't settled, since in displacements as large as thermal motion's at 600 K the cubic forces are 34.1% of the harmonic ones, and we trust force constants of the lattice at rest only up to 30%. The fitted force constants give no imaginary phonon.", "Its phonons' widths are on average 14.2% of their frequencies, where we trust this perturbation theory only up to 8%. Without four-phonon scattering, whose calculated rates are unsure once they are so high, the mean width would be 9.1%. The solution itself came to 0.59 W/(m K), as a mean over directions. That and the figures below may be far off, and count as no values. In our tests, crystals that were too anharmonic mostly came out at 0.4 to 0.9 times their measured conductivities, but CuI at 4 times. The force constants were fitted to the forces in 50 randomly displaced supercells, with Born charges found by perturbation theory in our DFT code with r²SCAN.", "By direction, the solution came to 0.66 W/(m K) in the plane of a and b, and 0.45 along c.", "The heat capacity is 1.67 MJ/(m³ K). In displacements as large as classical thermal motion's, the cubic forces are 34% of the harmonic ones. The strongest bonds set that figure, which says little of a loosely held atom. Over all the modes, most of which carry little heat, the phonons' widths are on average 14.2% of their frequencies, and would be 9.1% without four-phonon scattering. Four-phonon collisions make 19% of the scattering of those that carry the heat.", "Half of the heat is carried by phonons below 30 cm⁻¹, and nine tenths below 92, in a spectrum that reaches 333 and whose widest gap runs from 231 to 262. Half is carried by free paths of over 6.6 nm, in modes that hold 0.79% of the heat capacity. Half is carried by phonons that are faster than 1.6 km/s, and half by those that live longer than 3.7 ps. These medians follow whichever modes still carry the heat, so more scattering can raise them.", "By frequency, in steps of 20 cm⁻¹ from zero, the shares of the heat are 24, 46, 13, 5, 3, 2 and 2%, with 4% above 140. By branch, counted from the lowest at each wavevector, the first 6 carry 21, 29, 22, 2, 2 and 1%, and the other 78 together 22%.", "These are the 8 modes with the largest shares of the heat on this mesh of 175 wavevectors, each with its number of equivalent wavevectors, its frequency, speed and lifetime, and their joint share: branch 2 at q = (1/5, 0, 0), ×4, 17 cm⁻¹, 2.3 km/s, 14 ps, 6.2%; branch 3 at q = (1/5, 0, 0), ×4, 22 cm⁻¹, 3.0 km/s, 8.1 ps, 6.1%; branch 2 at q = (1/5, 0, 1/7), ×8, 19 cm⁻¹, 2.1 km/s, 8.0 ps, 4.9%; branch 3 at q = (1/5, 0, 1/7), ×8, 29 cm⁻¹, 2.8 km/s, 3.7 ps, 3.9%; branch 1 at q = (1/5, 0, 1/7), ×8, 16 cm⁻¹, 1.7 km/s, 9.9 ps, 3.9%; branch 3 at q = (1/5, 1/5, 0), ×4, 35 cm⁻¹, 3.2 km/s, 4.4 ps, 3.1%; branch 3 at q = (0, 0, 1/7), ×2, 20 cm⁻¹, 3.1 km/s, 8.7 ps, 3.0%; branch 2 at q = (1/5, 1/5, 1/7), ×8, 22 cm⁻¹, 1.8 km/s, 6.0 ps, 2.4%. The modes nearest Γ also stand for the longer waves that the mesh misses, so their shares, and those of the lowest frequencies, depend on the mesh. The four-phonon rates are sampled at random, so the lifetime and share of a mode that is scattered mostly that way can be far off.", "It would be 14% higher without four-phonon scattering, 1% higher with one isotope of each element, and the same by relaxation times, which treat every collision as resisting the flow. Tunnelling between modes gives 46% of it, or 0.27 W/(m K), which is left out of the shares of the heat above. Our own correction for the longest sound waves, which phono3py's mesh samples poorly, gives 9% of the conductivity. In grains of 100 nm, whose walls scatter every phonon, it is 0.56 W/(m K), or 95% as much. That includes 0.27 W/(m K) of tunnelling, which was calculated again with the walls' scattering added to the modes' widths. Of the heat in those grains, tunnelling aside, half is carried below 32 cm⁻¹ and nine tenths below 98, and the lowest three branches carry 69%. With tunnelling, the conductivity within such a grain is 0.63 W/(m K) along a, 0.63 along b and 0.42 along c. Tunnelling isn't calculated again for the mean values without four-phonon scattering and with one isotope of each element, but is held at 0.27 W/(m K).", "By the fitted force constants, the lowest optical mode at Γ is 46 cm⁻¹, with 69% of its kinetic energy on Cl, 20% on Na and 11% on Pd; and the lowest mode of the waves that double the cell, at X, is 28 cm⁻¹, moving the atoms mostly along c, with 54% of its kinetic energy on Cl, 30% on Pd and 16% on Na. Under 40 cm⁻¹ the fit can be off by tens of cm⁻¹, and can hide a weak instability. A mode can be low because its atoms are heavy, so these shares needn't show which atom is held most loosely.", "At 600 K its phonons are strongly damped. Heat then also shifts their frequencies, which is left out, and can change the value by a third or more.", "A separate calculation of its harmonic spectrum, by frozen waves, found no imaginary mode at its own wavevectors.", "The remaining notes are on the crystal's structure and ground state.", "Only estimates put some other structures of this formula higher, so one may still be lower. They rest on stored DFT results in ABINIT's r²SCAN, shifted by a fit to the scale of our DFT code's r²SCAN. Only the shift depends on structures that a learned potential relaxed."]}, "run_times": {"this_property": ["Drawing of randomly displaced supercells: 3 s on 4 vCPUs (AMD EPYC).", "Our DFT code, r²SCAN single point, 54 runs: from 21 s (84 atoms, 4 k-points) to 2.5 min (140 atoms, 2×2×2 k-mesh) on 16 vCPUs (Intel Xeon), summing to 49 min.", "Our DFT code, r²SCAN DFPT permittivity and Born charges with their ground state (28 atoms, 54 k-points, further k-points of its own for the field's response): 62 s on 16 vCPUs (Intel Xeon).", "phono3py and FourPhonon, phonon Boltzmann transport with three-phonon scattering and randomly sampled four-phonon processes, after a fit of force constants to given forces (28 atoms, 175 three-phonon q-points): 3.2 min on 16 vCPUs (AMD EPYC).", "Together these used 14 vCPU-hours."]}}